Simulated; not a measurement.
{"formula": "CsBa2Ta3O10", "space_group": "P4/mmm", "property": "point defect", "of": {"defect": "Ba vacancy"}, "method": {"name": "HSE06 supercell at one k-point, with the atoms held where r²SCAN left them after a search in PBEsol, and corrected for its size", "program": "VASP 6.6.1, with our DFT code for the band gap and the permittivities, and pydefect 0.10.1 for the correction"}, "notes": ["Charges from +2 to −2 were calculated, in a supercell of 128 atoms whose images lie 11.2 Å apart. There, at one mean-value k-point, away from Γ, VASP relaxed 31 defect structures with PBEsol, and then, with r²SCAN, the best at each charge that the defect held. A relaxation stops, often at its first step in the second functional, once it is predicted to gain under 4 meV more in the first or 8 meV in the second, and that gain is counted. One that runs out of steps may have up to 50 meV left. The size correction (after Kumagai and Oba) uses a static permittivity of 15 to 35 by axis.", "Only the nearest neighbours are listed, so longer bonds may be left out.", "In such a compound of Ta, HSE06's gap may be too wide as well as too narrow, and the levels' depths err with it.", "The remaining notes are on the crystal's structure and ground state.", "The gap in r²SCAN is typically 20 to 30% too narrow, by our tests."], "caution": "Some of these results are doubtful; see the notes after them.", "values": {"host_band_gap_eV": 3.38, "stable_charges": null, "transition_levels": [{"charges": "+1/-2", "above_valence_band_eV": null, "below_conduction_band_eV": null}]}, "structure": {"cell": {"a": 3.963, "c": 15.901}, "sites": [["Cs", "1a", 0, 0, 0], ["Ba", "2g", 0, 0, 0.3566], ["Ta", "1d", 0.5, 0.5, 0.5], ["Ta", "2h", 0.5, 0.5, 0.2109], ["O", "2e", 0, 0.5, 0.5], ["O", "2h", 0.5, 0.5, 0.1001], ["O", "2h", 0.5, 0.5, 0.376], ["O", "4i", 0, 0.5, 0.2357]], "relaxed_in": "r²SCAN", "starting_structure": "a calculated one, made by putting other elements into a structure from the Materials Project or the Crystallography Open Database and relaxing it with the learned potential PET-OMat"}, "ground_state": {"method": "r²SCAN", "program": "our DFT code", "energy_above_hull_meV_per_atom": 0, "magnetic_order": "none"}, "notes_on_the_results": {"notes": ["VASP then ran HSE06 on five of the defect's structures and on the perfect cell, with the atoms held. Those are the states that were stable in r²SCAN or might become so, and the hybrid hasn't tested any other charge. The valence-band top is the perfect cell's highest level, moved by r²SCAN's step from its k-point to the true top, and the gap of 3.4 eV is HSE06's by our DFT code. These values leave out spin–orbit coupling, which hardly changes the ground state's gap.", "The study in r²SCAN has these doubts. The closed shell at a charge of 0 came out unstable beside a stable open one, from whose structure it wasn't started. So a lower form or spin of it may have been missed, and its energy and levels aren't settled. The hybrid ran only on its structures, so a level beside a charge of 0 isn't settled here either.", "As the Fermi level rises through the gap, the defect's charge seems to go from +1 to −2. (+1/−2) isn't settled, and came out 0.91 eV above the valence-band top and 2.47 eV below the conduction-band bottom. It takes more than one electron at once (negative U), and there the charge 0 lies 0.80 eV higher and −1 lies 0.42 eV higher.", "Counting from the valence-band top, the study from r²SCAN's energies, in the same gap, has (+1/−2) at 0.93 eV. Not all of that study's levels are settled.", "At a charge of −2, its 12 nearest O (at first 2.76 to 3.02 Å away) move about 0.05 Å outwards. At a charge of +1, with one unpaired electron and 82% of the atoms' spin on two O, one O atom nearby moves 2.5 Å towards the site, and then has 2 Ta at 1.92 to 2.09 Å, while one other O atom moves 2.0 Å, and two O have formed a bond of 1.37 Å.", "At a charge of +1, HSE06 leaves a force of 1.9 eV/Å, net of any in the perfect cell, on an atom, so that state might gain up to some tenths of an eV by relaxing.", "At a charge of +2 at least one starting structure didn't settle, or rearranged the whole cell, and is left out. At a charge of 0 or above, the vacancy's holes can bond the anions around it in many ways. So further starting structures brought those anions together, or moved one towards the empty site. The most promising new structures, if any, were also relaxed in r²SCAN, and count where it finds them clearly lower. A still lower one isn't ruled out."], "on_the_method": {"known_error": "This sort of defect wasn't checked systematically, but donors' levels deeper than 0.1 eV were 0.3 eV from measured ones on average, and anion vacancies' 0.5 eV."}}, "run_times": {"this_property": ["Our DFT code, HSE06 single point with band energies (16 atoms, 36 k-points, bands at 3 k-points): 77 s on 16 vCPUs (Intel Xeon).", "Our DFT code, r²SCAN single point with band energies (16 atoms, 98 k-points, bands at 4 k-points): 19 s on 4 vCPUs (Intel Xeon).", "Our DFT code, r²SCAN DFPT Γ-point phonons, permittivity and Born charges with their ground state (16 atoms, 64 k-points, further k-points of its own for the field's response): 50 s on 16 vCPUs (Intel Xeon).", "pydefect, finite-size charge corrections, 36 runs: 2 to 9 s each on 4 vCPUs, summing to 1.8 min.", "Its runs, timed or not, include those on the perfect crystal, and the semilocal search for the defect's structures."]}}